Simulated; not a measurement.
{"formula": "K2SbBr5", "space_group": "C2", "property": "relaxed structure and formation energy", "method": {"name": "r²SCAN+rVV10", "program": "dft"}, "notes": ["The values with spin–orbit coupling rest on a further run, with no atom moved. All the others leave it out.", "The hull is built from a list of measured and predicted phases of these elements, in the same method. Most of those were relaxed by a learned potential and then loosely by DFT, which in a few left the potential's cell as it was.", "A label such as Br1 counts that element's sites, in the structure's order.", "The formation energy is relative to bcc K, rhombohedral Sb and solid Br₂.", "Our list of phases has no other structure of this formula, so none was compared.", "The gap of a halide in r²SCAN+rVV10 is typically 25 to 35% too narrow, by our tests."], "values": {"formation_energy_eV_per_atom": -1.284, "energy_above_hull_meV_per_atom": 69, "cohesive_energy_eV_per_atom": 2.79, "band_gap_eV": 1.89, "gap_is_direct": false, "least_direct_gap_eV": 1.92, "density_g_per_cm3": 3.09, "volume_Å3_per_atom": 40.26, "magnetic_order": "none", "formation_energy_with_spin_orbit_eV_per_atom": -1.278, "band_gap_with_spin_orbit_eV": 1.83, "least_direct_gap_with_spin_orbit_eV": 1.86, "dimensions_of_bonding": 3, "is_polar": true, "nearest_neighbours_Å": {"Sb–Br": 2.62, "K–Br": 3.22}, "neighbours": {"K": "6 Br at 3.22 to 3.39 Å", "Sb": "6 Br (5 at 2.62 to 2.79 and 1 at 3.46 Å) [SbBr₅ square pyramid]", "Br1": "2 Sb at 2.62 and 3.46 Å and 2 K at 3.35 Å", "Br2": "1 Sb at 2.77 Å and 2 K at 3.23 and 3.25 Å", "Br3": "1 Sb at 2.79 Å and 3 K (1 at 3.22, 1 at 3.23 and 1 at 3.39 Å)"}, "lowest_mixture_of_other_formulas": [{"formula": "K3Sb2Br9", "space_group": "P2_1/c", "share_of_atoms": 0.875, "formation_energy_eV_per_atom": -1.264, "structure_is_by_analogy": true}, {"formula": "KBr", "space_group": "Fm-3m", "share_of_atoms": 0.125, "formation_energy_eV_per_atom": -1.979, "structure_is_from": "the Materials Project"}], "energy_above_that_mixture_meV_per_atom": 69}, "structure": {"cell": {"a": 13.383, "b": 6.072, "c": 9.346, "beta": 121.99}, "sites": [["K", "4c", 0.209, 0, 0.7386], ["Sb", "2a", 0, 0.0012, 0], ["Br", "2a", 0, 0.4321, 0], ["Br", "4c", 0.056, 0.9988, 0.3313], ["Br", "4c", 0.2409, 0.0011, 0.1235]], "relaxed_in": "r²SCAN+rVV10", "before_relaxation": {"source": "a calculated one from the Alexandria database", "space_group": "C2", "cell": {"a": 14.626, "b": 6.34, "c": 9.448, "beta": 124.14}, "sites": [["K", "4c", 0.2044, 0, 0.7538], ["Sb", "2a", 0, 0.0137, 0], ["Br", "2a", 0, 0.4284, 0], ["Br", "4c", 0.048, 0.9943, 0.3306], ["Br", "4c", 0.2282, 0.0013, 0.1356]]}}, "notes_on_the_results": {"notes": ["DFT reaches this structure both by itself and after a learned potential has taken the relaxation's first steps. No distortion of lower symmetry was looked for, except any that an order of spins or orbitals brings, so the crystal may be unstable against one.", "Through its 6 Br, Sb shares corners with 2 Sb (Sb–Br–Sb 180°). That count leaves out K.", "No moments survive from a start with parallel spins.", "The band gap is indirect, from the zone-boundary point k = (0.5, 0.5, −0.5) to a point near k = (0.12, 0.5, −0.04). The least direct gap lies at the zone-boundary point k = (0.5, 0.5, −0.5). Here k is in the reciprocal axes of the conventional cell."], "on_the_method": {"known_error": "On compounds with a large volume per atom in our tests, it missed measured formation enthalpies by 0.06 eV per atom and volumes by 1.7% on average. Its competing phases and elements may have used any of our builds. Put on one zero, their energies agreed within 0.13 meV per atom in nine of ten, but about one magnetic run in fifty ended in another state."}}, "run_times": {"relaxation_and_ground_state": ["The learned potential PET-MAD, first guess at the structure, which DFT may not use (8 atoms): 14 s on 4 vCPUs (AMD EPYC).", "r²SCAN+rVV10 single point, 3 runs (8 atoms): from 7 s (24 k-points) to 17 s (30 k-points, spin-polarised) on 4 vCPUs, summing to 40 s.", "r²SCAN+rVV10 relaxation, 4 runs (8 atoms): from 14 s (24 k-points, 2 steps) to 82 s (120 k-points, 5 steps) on 4 vCPUs (Intel Xeon), summing to 2.4 min.", "r²SCAN+rVV10 single point with band energies, 3 runs (8 atoms, 30 k-points): from 6 s (bands at 15 k-points) to 19 s (bands at 85 k-points) on 4 vCPUs, summing to 34 s.", "r²SCAN+rVV10+SOC single point with band energies (8 atoms, 24 k-points, bands at 12 k-points): 37 s on 4 vCPUs (Intel Xeon Platinum 8488C).", "Together these used 18 vCPU-minutes."]}}